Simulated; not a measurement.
{"formula": "AgCd2GaSe4", "space_group": "I-42m", "property": "relaxed structure and formation energy", "method": {"name": "r²SCAN+rVV10", "program": "dft", "known_error": "On compounds with a large volume per atom in our tests, it missed measured formation enthalpies by 0.06 eV per atom and volumes by 1.7% on average. Its competing phases and elements may have used any of our builds. Put on one zero, their energies agreed within 0.13 meV per atom in nine of ten, but about one magnetic run in fifty ended in another state."}, "notes": ["A learned potential took the relaxation's first steps, and DFT finished it. No distortion of lower symmetry was looked for, except any that an order of spins or orbitals brings, so the crystal may be unstable against one.", "The hull is built from a list of measured and predicted phases of these elements, in the same method. Most of those were relaxed by a learned potential and then loosely by DFT, which in a few left the potential's cell as it was.", "In our tests the cohesive energies of 22 transition metals missed by 0.4 eV per atom on average, and a compound carries its elements' errors in proportion.", "The formation energy is relative to fcc Ag, hcp Cd, α-Ga and trigonal Se.", "r²SCAN+rVV10 puts Cu's and Ag's filled d levels too high, so such a compound's gap is typically 0.6 to 1.1 eV too narrow, and can close."], "structure": {"cell": {"a": 6.053, "c": 11.533}, "sites": [["Ag", "2a", 0, 0, 0], ["Cd", "4d", 0, 0.5, 0.25], ["Ga", "2b", 0, 0, 0.5], ["Se", "8i", 0.2334, 0.2334, 0.383]], "relaxed_in": "r²SCAN+rVV10", "before_relaxation": {"source": "a calculated one from the Alexandria database", "space_group": "I-42m", "cell": {"a": 6.128, "c": 11.792}, "sites": [["Ag", "2a", 0, 0, 0], ["Cd", "4d", 0, 0.5, 0.25], ["Ga", "2b", 0, 0, 0.5], ["Se", "8i", 0.2343, 0.2343, 0.3831]]}}, "values": {"formation_energy_eV_per_atom": -0.619, "energy_above_hull_meV_per_atom": 2, "cohesive_energy_eV_per_atom": 3.08, "band_gap_eV": 0.88, "gap_is_direct": true, "least_direct_gap_eV": 0.88, "density_g_per_cm3": 5.65, "volume_Å3_per_atom": 26.41, "magnetic_order": "none", "dimensions_of_bonding": 3, "is_polar": false, "nearest_neighbours_Å": {"Ga–Se": 2.41, "Cd–Se": 2.64, "Ag–Se": 2.65}, "neighbours": {"Ag": "4 Se at 2.65 Å [AgSe₄ tetrahedron, angles 105 to 119°]", "Cd": "4 Se at 2.64 Å [CdSe₄ tetrahedron]", "Ga": "4 Se at 2.41 Å [GaSe₄ tetrahedron]", "Se": "1 Ga at 2.41 Å, 2 Cd at 2.64 Å and 1 Ag at 2.65 Å"}, "lowest_mixture_of_other_formulas": [{"formula": "CdSe", "space_group": "P6_3mc", "share_of_atoms": 0.5, "formation_energy_eV_per_atom": -0.726, "structure_is_from": "the Materials Project"}, {"formula": "AgGaSe2", "space_group": "I-42d", "share_of_atoms": 0.5, "formation_energy_eV_per_atom": -0.515, "structure_is_from": "the Materials Project"}], "energy_above_that_mixture_meV_per_atom": 2}, "measured": ["Measured on AgCd2GaSe4 (phase not stated): band gap 1.74 eV (77 K, approximate value).", "Measured on Cd2GaAgSe4 (Pmn21): band gap 1.7 eV (293 K, optical absorption edge).", "Measured on AgCd2GaSe4 (phase not stated): band gap 1.7 eV (293 K, approximate value).", "Measured on AgCd2GaSe4 (orthorhombic wurtzite superstructure): density 5.763 g/cm³ (calculated from lattice parameters)."], "notes_on_the_results": {"notes": ["Through its 4 Se, Ag shares corners with 8 Cd and 4 Ga. Through its 4 Se, Cd shares corners with 4 Ag, 4 Cd (Cd–Se–Cd 109°) and 4 Ga. Through its 4 Se, Ga shares corners with 4 Ag and 8 Cd.", "Another structure of this formula, one from the Materials Project in space group Cm, lies 48 meV per atom above the crystal.", "The relaxed crystal is itself among the listed phases, one from Alexandria.", "No moments survive from a start with parallel spins.", "The band gap is direct, at Γ."]}, "run_times": {"relaxation_and_ground_state": ["The learned potential PET-MAD, first guess at the structure, which DFT may not use (8 atoms): 14 s on 4 vCPUs (AMD EPYC).", "r²SCAN+rVV10 single point, 3 runs (8 atoms): from 13 s (6×6×6 k-mesh) to 14 s (200 k-points) on 4 vCPUs (AMD EPYC), summing to 41 s.", "r²SCAN+rVV10 relaxation (8 atoms, 5×5×5 k-mesh, 5 steps): 21 s on 4 vCPUs (AMD EPYC).", "r²SCAN+rVV10 single point with band energies, 2 runs (8 atoms, 5×5×5 k-mesh): 13 s (bands at 3 k-points) and 25 s (bands at 70 k-points) on 4 vCPUs (AMD EPYC).", "Together these used 7.6 vCPU-minutes."]}}